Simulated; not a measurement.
{"formula": "Ce9YO20", "space_group": "P-1", "property": "plasma frequency and Fermi velocity", "method": {"name": "r²SCAN", "program": "The DFT code and BoltzTraP2 26.3.1", "known_error": "In our tests on 28 metals, its plasma frequencies missed the measured ones by 13% in the median and were mostly too high, most of all in the magnets Fe and FeSn, at 1.7 and 2.6 times the measured."}, "notes": ["BoltzTraP2 interpolated the bands from 2211 irreducible k-points. The sums over the Fermi surface are at 300 K, without spin–orbit coupling. The plasma frequency is Drude's, unscreened. All electrons are taken to have one mean free path λ, which isn't calculated. Correlations that make electrons heavier are left out.", "Where Ce's 4f states lie at the Fermi level, their correlation can make the real velocity and plasma frequency far lower.", "The remaining notes are on the crystal's structure and ground state.", "r²SCAN leaves the 4f electron of trivalent Ce at the Fermi level, which can make an insulator a metal. A partly filled 4f shell has several states in r²SCAN, and a calculation can end in one that is up to 0.1 eV per atom above the lowest."], "caution": "The crystal's structure or ground state is in some doubt; see the notes after the results.", "values": {"plasma_frequency_eV": 1.16, "rms_fermi_velocity_1e5_m_per_s": 1.07, "resistivity_times_mean_free_path_1e-16_ohm_m2": 41.0, "lowest_plasma_frequency_eV": 1.1, "highest_plasma_frequency_eV": 1.24, "resistivity_times_mean_free_path_along_best_axis_1e-16_ohm_m2": 35.4, "resistivity_times_mean_free_path_along_worst_axis_1e-16_ohm_m2": 44.8}, "structure": {"cell": {"a": 6.654, "b": 7.683, "c": 8.588, "alpha": 102.92, "beta": 97.41, "gamma": 106.78}, "sites": [["Ce", "1a", 0, 0, 0], ["Ce", "2i", 0.1998, 0.4002, 0.3979], ["Ce", "2i", 0.1994, 0.8986, 0.3982], ["Ce", "2i", 0.3972, 0.7985, 0.8007], ["Ce", "2i", 0.4002, 0.3012, 0.8013], ["Y", "1c", 0, 0.5, 0], ["O", "2i", 0.0502, 0.2225, 0.8485], ["O", "2i", 0.0495, 0.7266, 0.849], ["O", "2i", 0.1489, 0.6741, 0.5493], ["O", "2i", 0.1499, 0.175, 0.5485], ["O", "2i", 0.2521, 0.1254, 0.2495], ["O", "2i", 0.2524, 0.6261, 0.2515], ["O", "2i", 0.351, 0.075, 0.9504], ["O", "2i", 0.352, 0.5755, 0.9491], ["O", "2i", 0.4485, 0.0239, 0.6498], ["O", "2i", 0.4487, 0.5251, 0.6494]], "relaxed_in": "r²SCAN", "starting_structure": "a calculated one from the Materials Project"}, "ground_state": {"method": "r²SCAN", "program": "dft", "energy_above_hull_meV_per_atom": 36, "magnetic_order": "none"}, "notes_on_the_results": {"notes": ["The plasma frequency is 1.24 eV along b, 1.12 at 14° from c and 1.10 at 3° from the normal to the bc plane, with a root mean square of 1.16. On their own k-mesh, these sums have 0.60 states per eV and atom at the Fermi level.", "The resistivity times λ is 35.4 × 10⁻¹⁶ Ω m² at 2° from b, 44.4 at 9° from the normal to the ab plane and 44.8 at 17° from a, with a harmonic mean of 41.0.", "The remaining notes are on the crystal's structure and ground state.", "The ground state's Fermi level lies less than 0.1 eV below a gap of about 2.2 eV, with 1 hole between them for every 30 atoms. A functional without exact exchange, or a high symmetry, can spread out a carrier that the real crystal traps."]}, "run_times": {"this_property": ["r²SCAN single point with band energies, 11 runs (30 atoms, 120 k-points): from 48 s to 6.5 min (both of those: bands at 553 k-points) on 16 vCPUs, summing to 26 min.", "BoltzTraP2, band interpolation and Boltzmann transport, 4 runs (30 atoms, 14 bands): from 5 s (106 irreducible k-points) to 20 s (2,211 irreducible k-points) on 4 vCPUs (AMD EPYC), summing to 36 s.", "Together these used 7.1 vCPU-hours."]}}